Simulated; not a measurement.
{"formula": "La3P", "space_group": "Pnma", "property": "plasma frequency and Fermi velocity", "method": {"name": "r²SCAN+rVV10", "program": "The DFT code and BoltzTraP2 26.3.1", "known_error": "In our tests on 28 metals, its plasma frequencies missed the measured ones by 13% in the median and were mostly too high, most of all in the magnets Fe and FeSn, at 1.7 and 2.6 times the measured."}, "notes": ["BoltzTraP2 interpolated the bands from 1386 irreducible k-points. The sums over the Fermi surface are at 300 K, without spin–orbit coupling. The plasma frequency is Drude's, unscreened. All electrons are taken to have one mean free path λ, which isn't calculated. Correlations that make electrons heavier are left out."], "structure": {"cell": {"a": 7.754, "b": 9.67, "c": 6.25}, "sites": [["La", "4c", 0.032, 0.25, 0.131], ["La", "8d", 0.1886, 0.0433, 0.6208], ["P", "4c", 0.3892, 0.25, 0.9044]], "relaxed_in": "r²SCAN+rVV10", "starting_structure": "a calculated one from the Alexandria database"}, "values": {"plasma_frequency_eV": 1.78, "rms_fermi_velocity_1e5_m_per_s": 2.21, "resistivity_times_mean_free_path_1e-16_ohm_m2": 37.5, "lowest_plasma_frequency_eV": 1.76, "highest_plasma_frequency_eV": 1.81, "resistivity_times_mean_free_path_along_best_axis_1e-16_ohm_m2": 34.7, "resistivity_times_mean_free_path_along_worst_axis_1e-16_ohm_m2": 39.7}, "ground_state": {"method": "r²SCAN+rVV10", "program": "dft", "energy_above_hull_meV_per_atom": 31, "magnetic_order": "none"}, "notes_on_the_results": {"notes": ["The plasma frequency is 1.81 eV along c, 1.76 along a and 1.76 along b, with a root mean square of 1.78. On their own k-mesh, these sums have 0.72 states per eV and atom at the Fermi level.", "The resistivity times λ is 34.7 × 10⁻¹⁶ Ω m² along a, 38.5 along c and 39.7 along b, with a harmonic mean of 37.5."]}, "run_times": {"this_property": ["r²SCAN+rVV10 single point with band energies, 10 runs (16 atoms, 96 k-points): from 15 s (bands at 39 k-points) to 82 s (bands at 693 k-points) on 16 vCPUs, summing to 8.0 min.", "BoltzTraP2, band interpolation and Boltzmann transport, 5 runs (16 atoms): from 3 s (10 bands, 39 irreducible k-points) to 16 s (12 bands, 1,386 irreducible k-points) on 4 vCPUs (AMD EPYC), summing to 37 s.", "Together these used 2.2 vCPU-hours."]}}